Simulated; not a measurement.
{"material": "amorphous Zr₇₆Y₁₆La₈ oxide", "family": "amorphous high-κ oxides", "design": {"base": "Zr", "second": "La", "second_percent": 8, "third": "Y", "third_percent": 16, "fourth": null, "fourth_percent": 0, "nitrogen": 0}, "nominal_atomic_percent": {"La": 2.78, "O": 65.28, "Y": 5.56, "Zr": 26.39}, "method": "One cell of this glass, which learned potentials quenched from the melt and DFT then relaxed. One cell's values scatter about the glass's. Springs kept the hot anions from pairing. So fast a quench leaves more disorder than a real glass has, and the composition may really crystallise or unmix. VASP then calculated the cells in r²SCAN+rVV10 at one k-point, without spin. A cell counts as relaxed if no force is over 0.15 eV/Å. A learned potential proposes how the ions follow a strain or a field, and directions in which it slides are pinned. That can leave one cell's modulus a fifth too high. The moduli are Voigt's averages, an upper bound. Neighbours are counted within 1.32 times the cation's usual distance to its three nearest anions, and their means are over the cations. The mean bond length averages each kind of bond's median. The formation energy is from the elements' crystals and molecules, whose runs had their own cutoff and k-meshes, with no correction. The electrons' responses are plain r²SCAN's. The spectrum is of independent electrons on a finer mesh, with the empty bands raised by HSE06's shift. Tauc's line is fitted where α is 30,000 to 200,000 per cm, and no gap is given where it ends well below the cells' lowest transitions. The index is at 633 nm, from ε∞ in a finite field, with that spectrum's dispersion.", "check_against_measurements": {"summary": "Against measurements on dense films and bulk glasses of oxides and oxynitrides, this method's mean error, and its root-mean-square error in a change, were: density 1% low and 5% (45 cases); Young's modulus 18% low and 21% (29 cases); index 1% high and 3% (34 cases); dielectric constant κ 3% low and 37% (76 cases); Tauc gap 13% low and 23% (31 cases, and 1 with no value). Over amorphous materials of all sorts, they were 1% high and 2% for 50 bond lengths, and 1% high and 13% for 53 coordination numbers. No formation energy or thermal conductivity was compared.", "properties": {"density": {"bar": "met", "least_change_taken_as_resolved": "12%"}, "Young's modulus": {"bar": "missed, with an error in a change of 21% (23% among films), against a bar of 11% and 64% for predicting no change", "least_change_taken_as_resolved": "26%"}, "refractive index": {"bar": "missed, with an error in a change of 4.1% among films, against a bar of 3.5% and 19% for predicting no change", "least_change_taken_as_resolved": "7%"}, "dielectric constant κ": {"bar": "missed, with an error in a change of 37% (45% among films), against a bar of 15% and 90% for predicting no change", "least_change_taken_as_resolved": "57%"}, "Tauc gap": {"bar": "missed, with an error in a change of 23%, against a bar of 9% and 39% for predicting no change", "least_change_taken_as_resolved": "26%"}, "mean bond length": {"bar": "missed, with an error in a change of 2.7% among films, against a bar of 2% and 22% for predicting no change", "least_change_taken_as_resolved": "4%"}, "mean coordination number": {"bar": "missed, with an error in a change of 13% (15% among films), against a bar of 10% and 69% for predicting no change", "least_change_taken_as_resolved": "17%"}}}, "known_limit": "In the comparison with measurements, five of nine films with much La or Zr had a calculated κ of 1.6 to 1.8 times the measured one, though two of LaLuO₃ had a third too little. So a rise in κ that comes from adding either may not be real.", "atoms_in_the_cell": {"La": 2, "O": 64, "Y": 6, "Zr": 26}, "density_g_per_cm3": 5.317, "youngs_modulus_gpa": 127.405, "mean_coordination": 6.412, "mean_bond_length_angstrom": 2.18, "formation_energy_ev_per_atom": -3.695, "static_dielectric_constant": 21.62, "refractive_index": 2.116, "tauc_gap_ev": 5.156, "bulk_modulus_gpa": 127.506, "shear_modulus_gpa": 47.772, "electronic_dielectric_constant": 4.331, "hse06_gap_between_levels_at_gamma_ev": 5.032, "failures": [], "structure_from_the_learned_potential": {"cubic_cell_side_angstrom": 10.951, "positions_angstrom": {"La": [[3.361, 2.865, 8.839], [0.583, 8.986, 10.829]], "O": [[1.726, 2.623, 5.404], [9.957, 0.069, 3.089], [3.967, 0.729, 3.476], [8.089, 7.94, 9.38], [6.26, 5.992, 1.661], [0.578, 5.656, 2.045], [10.338, 6.958, 7.821], [4.583, 3.921, 1.393], [1.344, 6.781, 9.778], [7.162, 3.711, 6.968], [5.211, 9.692, 9.313], [6.227, 0.363, 6.075], [6.07, 2.136, 2.402], [4.794, 0.662, 0.547], [8.205, 0.964, 1.248], [5.383, 7.481, 10.608], [9.232, 5.632, 10.666], [2.546, 2.596, 0.188], [3.38, 9.966, 6.359], [4.202, 6.121, 4.993], [7.048, 9.419, 7.5], [5.496, 2.959, 9.65], [3.491, 5.091, 9.939], [8.419, 3.823, 2.645], [7.982, 7.495, 6.104], [10.261, 9.784, 8.707], [9.964, 2.201, 9.956], [5.603, 8.501, 4.995], [8.515, 8.723, 3.724], [2.812, 8.358, 4.117], [0.466, 4.162, 10.86], [4.56, 9.194, 2.409], [7.297, 0.106, 3.754], [1.34, 1.291, 7.792], [0.683, 0.277, 10.367], [1.775, 0.885, 2.036], [4.121, 2.143, 5.804], [4.073, 0.902, 8.034], [5.061, 3.698, 4.187], [2.76, 9.512, 0.7], [9.655, 5.107, 5.278], [2.432, 3.297, 2.979], [9.668, 4.348, 7.915], [10.786, 7.496, 4.778], [10.592, 2.664, 2.075], [3.109, 6.481, 2.223], [7.347, 3.65, 0.275], [6.779, 9.218, 1.084], [0.848, 8.859, 2.632], [7.474, 2.609, 4.654], [9.47, 8.856, 0.891], [4.538, 7.229, 7.613], [7.223, 1.046, 9.416], [10.049, 2.242, 4.624], [1.314, 10.94, 4.65], [6.852, 5.72, 4.26], [3.808, 4.587, 7.087], [1.985, 7.264, 6.771], [8.991, 6.358, 2.323], [9.416, 9.83, 5.988], [1.297, 4.907, 7.829], [9.123, 1.77, 7.402], [6.468, 5.792, 8.68], [1.605, 5.399, 4.76]], "Y": [[4.994, 7.182, 3.19], [5.584, 5.05, 10.586], [8.009, 3.255, 8.981], [7.912, 7.293, 0.56], [2.413, 4.846, 0.955], [5.899, 5.418, 6.479]], "Zr": [[10.512, 0.829, 8.569], [10.725, 5.385, 9.284], [8.913, 3.267, 6.074], [0.341, 5.959, 6.26], [0.599, 1.984, 0.38], [5.646, 1.573, 4.515], [8.317, 10.025, 2.019], [8.654, 1.837, 3.162], [2.716, 9.977, 2.76], [9.084, 8.516, 7.696], [6.532, 1.782, 0.27], [3.76, 2.06, 1.868], [6.419, 4.247, 2.713], [3.698, 8.114, 5.921], [2.655, 0.831, 6.33], [9.854, 4.709, 1.449], [8.659, 6.65, 4.326], [6.143, 7.86, 8.791], [0.928, 1.932, 3.704], [3.254, 4.073, 5.081], [4.788, 9.476, 0.396], [5.92, 0.211, 8.116], [10.627, 9.624, 4.368], [7.25, 9.585, 5.341], [1.478, 6.924, 3.329], [2.791, 6.205, 8.365]]}}, "structure_relaxed_by_dft": {"cubic_cell_side_angstrom": 10.953, "positions_angstrom": {"La": [[3.39, 2.877, 8.823], [0.588, 8.966, 10.832]], "O": [[1.756, 2.616, 5.388], [9.947, 0.068, 3.085], [3.944, 0.755, 3.515], [8.073, 7.945, 9.389], [6.255, 6.013, 1.642], [0.559, 5.649, 2.037], [10.326, 6.936, 7.821], [4.604, 3.895, 1.371], [1.337, 6.795, 9.774], [7.179, 3.763, 6.984], [5.254, 9.739, 9.346], [6.226, 0.359, 6.071], [6.104, 2.132, 2.417], [4.799, 0.667, 0.578], [8.198, 0.955, 1.238], [5.301, 7.495, 10.599], [9.231, 5.608, 10.639], [2.562, 2.589, 0.168], [3.39, 9.976, 6.31], [4.217, 6.123, 4.989], [7.048, 9.421, 7.498], [5.512, 2.974, 9.655], [3.476, 5.091, 9.945], [8.425, 3.8, 2.662], [7.958, 7.468, 6.108], [10.257, 9.762, 8.701], [9.977, 2.221, 9.95], [5.607, 8.496, 4.988], [8.525, 8.711, 3.72], [2.811, 8.337, 4.1], [0.475, 4.148, 10.863], [4.543, 9.235, 2.435], [7.297, 0.1, 3.748], [1.329, 1.268, 7.774], [0.646, 0.263, 10.377], [1.783, 0.892, 2.029], [4.154, 2.2, 5.856], [4.091, 0.892, 8.026], [5.051, 3.699, 4.142], [2.75, 9.499, 0.714], [9.661, 5.1, 5.275], [2.423, 3.315, 2.958], [9.718, 4.318, 7.9], [10.788, 7.478, 4.779], [10.593, 2.653, 2.068], [3.111, 6.463, 2.226], [7.342, 3.685, 0.312], [6.753, 9.153, 1.136], [0.832, 8.849, 2.642], [7.475, 2.597, 4.69], [9.458, 8.853, 0.891], [4.547, 7.256, 7.606], [7.247, 1.08, 9.436], [10.054, 2.246, 4.628], [1.307, 10.932, 4.629], [6.852, 5.727, 4.231], [3.824, 4.631, 7.103], [1.989, 7.274, 6.781], [8.98, 6.327, 2.314], [9.405, 9.807, 5.984], [1.316, 4.91, 7.83], [9.102, 1.755, 7.412], [6.473, 5.811, 8.705], [1.614, 5.399, 4.766]], "Y": [[5.0, 7.197, 3.174], [5.563, 5.078, 10.594], [8.015, 3.306, 9.0], [7.934, 7.278, 0.559], [2.414, 4.826, 0.967], [5.947, 5.477, 6.468]], "Zr": [[10.501, 0.817, 8.572], [10.753, 5.377, 9.285], [8.924, 3.258, 6.09], [0.341, 5.95, 6.263], [0.605, 1.983, 0.374], [5.647, 1.591, 4.534], [8.295, 10.025, 2.013], [8.637, 1.819, 3.178], [2.698, 9.993, 2.782], [9.074, 8.498, 7.7], [6.525, 1.808, 0.288], [3.757, 2.06, 1.874], [6.43, 4.258, 2.691], [3.693, 8.113, 5.9], [2.677, 0.846, 6.327], [9.841, 4.675, 1.435], [8.667, 6.64, 4.322], [6.124, 7.886, 8.807], [0.92, 1.93, 3.705], [3.283, 4.092, 5.08], [4.775, 9.477, 0.41], [5.958, 0.234, 8.12], [10.612, 9.613, 4.354], [7.245, 9.584, 5.34], [1.463, 6.907, 3.319], [2.816, 6.207, 8.358]]}}, "run_times": ["melt and quench on the learned potential PET-MAD-S 1.6 (with VASP's single points, to correct its pressure), 6 runs (98 atoms): 3,653 to 5,943 s each on 4 vCPUs (Intel Xeon).", "r²SCAN+rVV10 relaxation in VASP, 6 runs (98 atoms): 468 to 2,687 s each on 16 vCPUs (AMD EPYC, Intel Xeon).", "r²SCAN response to a field in VASP, 4 runs (98 atoms): 1,773 to 4,096 s each on 16 vCPUs (AMD EPYC, Intel Xeon).", "r²SCAN+rVV10 force constants in VASP, 4 runs (98 atoms): 540 to 1,852 s each on 16 vCPUs (AMD EPYC, Intel Xeon).", "r²SCAN+rVV10 elastic constants in VASP, 6 runs (98 atoms): 884 to 1,646 s each on 16 vCPUs (AMD EPYC, Intel Xeon).", "HSE06 levels in VASP, 4 runs (98 atoms): 309 to 1,028 s each on 16 vCPUs (AMD EPYC).", "r²SCAN optical spectrum in VASP, 4 runs (98 atoms): 950 to 1,566 s each on 16 vCPUs (AMD EPYC)."]}